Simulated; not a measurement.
{"formula": "GaAl3P4", "space_group": "P-43m", "property": "a dopant's or impurity's charge states, levels and formation energy", "of": {"defect": "Be on Al's site"}, "series": ["Guests on Al's site in GaAl3P4 (P-43m)", "Be on Al's site in different crystals"], "results": {"r²SCAN": {"method": {"name": "r²SCAN supercell at one k-point, searched from several starting structures in PBEsol, corrected for its size, and set against HSE06's band edges, with the energies of the states that are stable or nearly so from a larger supercell of 96 atoms", "program": "VASP 6.6.1 for the supercells and the alignment of the band edges, and our DFT code for the host's permittivities, gap in HSE06 and competing phases, with our own scripts for the search, the relaxations and the size correction", "known_error": "As it's run here, 23 levels of single acceptors were 0.20 eV from measured ones on average, or 48% of their mean depth, and mostly too deep. It gave no value for 1 more, which may be the harder ones. The tests of the method as it's run here weren't blind: the calculation, and our rules for which values count, were refined after results on those cases had been seen, though nothing was fitted to them. With earlier builds and no larger supercell, a blind test missed our pass mark on 15 acceptors, whose depths were 0.20 eV from measured ones on average (75% of the mean depth), and mostly too large. Formation energies were checked only for 8 interstitial 3d metals in Si, and were 0.43 eV (16%) from measured ones on average, and mostly too low.", "formation_energies": "They are VASP's, all lowered by 0.01 eV, which is our DFT code's difference from it on single points at a charge of −1, each with its own elements. That is because VASP's PAW files here are lighter."}, "values": {"host_band_gap_in_HSE06_eV": 2.31, "stable_charges": [0, -1], "transition_levels": [{"charges": "0/-1", "rests_on": "a hydrogen-like model with r²SCAN's band mass", "above_valence_band_eV": 0.12, "below_conduction_band_eV": 2.19, "kind": "shallow acceptor"}], "formation_energy_with_fermi_level_at_valence_band_top_eV": {"+1": 1.58, "0": 1.34, "-1": 1.46}, "formation_energy_with_fermi_level_in_mid_gap_eV": 0.31, "growth_for_these_energies": {"favours_the_defect": "most", "chemical_potentials_from_elements_at_0_K_eV": {"Be": -0.23, "Al": -1.01}, "in_equilibrium_with": ["solid Be₃P₂ (structure by analogy)", "solid BeP₂ from the Materials Project", "solid AlP from the Materials Project"]}}, "bader_charges": {"method": "Bader's partition of r²SCAN's density in our DFT code, on VASP's structures and spins, in units of e. They are usually much smaller than formal charges.", "by_the_cell's_charge": {"−1": {"guest": 1.61, "atom_that_it_replaces": 2.21, "nearest_neighbours": [{"element": "P", "count": 4, "mean_charge": -1.84, "in_the_perfect_crystal": -1.89}]}}}, "second_code": {"method": "Our DFT code repeated the stable states in r²SCAN as single points on VASP's structures and spins, with its own PAW files and its own energies of the elements. It then searched each for a lower electronic state, with the spin free and the atoms held. The structures, the band edges, any change in a larger supercell and any hydrogen-like estimate are taken from the first calculation, so those aren't checked.", "formation_energy_from_the_elements_in_mid_gap": {"VASP_eV": 1.1, "dft_eV": 1.09, "difference_as_percent": -1.4}, "search_by_charge": {"−1": "It found no state more than 0.05 eV lower."}}}, "HSE06": {"method": {"name": "HSE06 supercell at one k-point, with the atoms relaxed from where r²SCAN left them after a search in PBEsol, and corrected for its size, with r²SCAN's changes of energy in a larger supercell of 96 atoms", "program": "Our DFT code, after the semilocal runs in VASP 6.6.1, with our own scripts for the search, the relaxations and the size correction", "known_error": "As it's run here, 22 levels of single acceptors were 0.12 eV from measured ones on average, or 29% of their mean depth. It gave no value for 2 more, which may be the harder ones. The tests of the method as it's run here weren't blind: the calculation, and our rules for which values count, were refined after results on those cases had been seen, though nothing was fitted to them."}, "values": {"host_band_gap_eV": 2.31, "stable_charges": [0, -1], "transition_levels": [{"charges": "0/-1", "rests_on": "a hydrogen-like model with r²SCAN's band mass", "above_valence_band_eV": 0.12, "below_conduction_band_eV": 2.19, "kind": "shallow acceptor"}]}}, "DD-RSH-CAM": {"method": {"name": "DD-RSH-CAM supercell at one k-point, with the atoms relaxed from where r²SCAN left them after a search in PBEsol, and corrected for its size, with r²SCAN's changes of energy in a larger supercell of 96 atoms", "program": "Our DFT code, after the semilocal runs in VASP 6.6.1, with our own scripts for the search, the relaxations and the size correction", "known_error": "As it's run here, 20 levels of single acceptors were 0.53 eV from measured ones on average, or 122% of their mean depth, and mostly too deep. We count that as a miss. It gave no value for 4 more, which may be the harder ones. The tests of the method as it's run here weren't blind: the calculation, and our rules for which values count, were refined after results on those cases had been seen, though nothing was fitted to them."}, "values": {"host_band_gap_eV": 2.46, "stable_charges": [0, -1], "transition_levels": [{"charges": "0/-1", "rests_on": "a hydrogen-like model with r²SCAN's band mass", "above_valence_band_eV": 0.12, "below_conduction_band_eV": 2.34, "kind": "shallow acceptor"}]}}}, "agreement": "The functionals r²SCAN, HSE06 and DD-RSH-CAM agree that this defect can turn negative (an acceptor level), and that it is stable at a charge of 0 and −1. A level counts here however deep it is, and needn't dope the crystal. The one level that can be compared is (0/−1): r²SCAN, HSE06 and DD-RSH-CAM make it shallow by the same hydrogen-like model, and differ by under 1% of the gap. These results aren't independent: the hybrids start from r²SCAN's structures and spins, or from each other's, and try no other charge, and r²SCAN takes HSE06's band edges.", "formation_energy_from_the_elements_in_mid_gap": {"about": "The guest comes from its element at 0 K, and any atom that it replaces returns to its own, so no compound limits their chemical potentials. The Fermi level is in the middle of HSE06's gap, and each method has its own lowest charge there. The elements have r²SCAN's structures and magnetic orders in each method, but for weak moments and moves worth under 0.05 eV, and any change that r²SCAN found in a larger supercell is added in each. Unless it's noted otherwise, the r²SCAN and rev-vdW-DF2 values are VASP's, shifted by our DFT code's difference from it on single points in r²SCAN. The HSE06 value comes from the same code and supercells as its levels, with no dispersion forces. The rev-vdW-DF2 value comes from single points in VASP on r²SCAN's structures and spins, at each charge within 0.5 eV of the lowest in r²SCAN. HSE06's and rev-vdW-DF2's formation energies haven't been checked against measurements.", "r²SCAN": {"program": "VASP, shifted towards our DFT code", "charge": -1, "energy_eV": 1.09}, "HSE06": {"program": "our DFT code", "charge": -1, "energy_eV": 1.07, "by_charge_with_fermi_level_at_valence_band_top_eV": {"−1": 2.22}}, "rev-vdW-DF2": {"program": "VASP, shifted towards our DFT code", "charge": -1, "energy_eV": 0.84}, "agreement": {"on_the_sign": "they agree", "spread_eV": 0.25, "spread_as_percent_of_the_mean_size": 25}}, "explaining_quantities": {"about": "These are for the first supercell, and the charges that came out stable, except those whose energy is only an estimate. Each functional relaxes from the last one's structure, and stops once it's predicted to gain under 8 meV more (16 in r²SCAN, after its first step), so distances may be a few hundredths of an Å off its own minimum, or still the last one's. One k-point can split bonds that should be equal, by as much as 6% for a soft centre in a narrow gap, and so a splitting of that size doesn't show a real distortion. A guest's move off its site may be false too. Orbitals are Kohn–Sham ones at the supercell's one k-point, which misses the band edges, and count from that functional's own valence-band top with no correction for the cell's charge, so they aren't transition levels. The nearest atoms needn't all be bonded.", "host_band_edges_on_r²SCAN's_structure_with_the_mean_potentials_aligned": {"r²SCAN": {"valence_band_top_eV": 0.0, "conduction_band_bottom_eV": 1.94}, "HSE06": {"valence_band_top_eV": -0.29, "conduction_band_bottom_eV": 2.02}}, "host_static_permittivity_in_r²SCAN_principal_values": [10.0, 10.0, 10.0], "r²SCAN": {"moments_and_shares": "within VASP's atomic spheres", "nearest_atoms_of_the_replaced_atom_Å": {"P": [2.37, 2.37, 2.37, 2.37]}, "by_charge": {"-1": {"nearest_atoms_Å": {"P": [2.22, 2.22, 2.22, 2.22]}, "guest_off_its_site_Å": 0.0, "largest_move_of_a_host_atom_Å": 0.15, "the_cell's_moment_μB": 0, "highest_filled_orbital": {"eV": -0.32, "percent_on_the_guest": 2}, "lowest_empty_orbital": {"eV": 2.44, "percent_on_the_guest": 1}}}}, "HSE06": {"moments_and_shares": "Hirshfeld's and Voronoi's, in our DFT code", "nearest_atoms_of_the_replaced_atom_Å": {"P": [2.37, 2.37, 2.37, 2.37]}, "by_charge": {"-1": {"nearest_atoms_Å": {"P": [2.22, 2.22, 2.22, 2.22]}, "guest_off_its_site_Å": 0.0, "largest_move_of_a_host_atom_Å": 0.15, "the_cell's_moment_μB": 0, "highest_filled_orbital": {"eV": -0.36, "percent_on_the_guest": 2}, "lowest_empty_orbital": {"eV": 2.84, "percent_on_the_guest": 1}}}}, "DD-RSH-CAM": {"moments_and_shares": "Hirshfeld's and Voronoi's, in our DFT code", "nearest_atoms_of_the_replaced_atom_Å": {"P": [2.37, 2.37, 2.37, 2.37]}, "by_charge": {"-1": {"nearest_atoms_Å": {"P": [2.22, 2.22, 2.22, 2.22]}, "guest_off_its_site_Å": 0.0, "largest_move_of_a_host_atom_Å": 0.15, "the_cell's_moment_μB": 0, "highest_filled_orbital": {"eV": -0.35, "percent_on_the_guest": 2}, "lowest_empty_orbital": {"eV": 3.02, "percent_on_the_guest": 1}}}}}, "structure": {"host": {"relaxed_in": "r²SCAN", "relaxed_by": "our DFT code", "cell": {"a": 5.473}, "sites": [["Ga", "1a", 0, 0, 0], ["Al", "3c", 0, 0.5, 0.5], ["P", "4e", 0.2502, 0.2502, 0.2502]], "starting_structure": "an ordered model of a disordered alloy, made by putting other elements into a structure from the Materials Project or the Crystallography Open Database and relaxing it with the learned potential PET-OMat"}, "defect_in_r²SCAN": {"supercell_vectors_Å": [[-5.473, -5.473, 5.473], [-5.473, 5.473, 5.473], [-5.473, 0.0, -10.945]], "the_16_nearest_atoms_from_the_guest_by_charge_Å": {"-1": [["P", 1.29, 1.28, 1.28], ["P", -1.29, 1.28, -1.28], ["P", -1.29, -1.28, 1.28], ["P", 1.3, -1.28, -1.28], ["Ga", 0.02, 2.68, 2.69], ["Ga", -0.02, 2.69, -2.69], ["Ga", 0.03, -2.69, -2.69], ["Ga", -0.03, -2.7, 2.69], ["Al", -2.7, 0.02, -2.69], ["Al", 2.7, 2.7, 0.01], ["Al", 2.7, 0.02, 2.7], ["Al", -2.7, 2.7, -0.01], ["Al", -2.7, -2.7, 0.03], ["Al", 2.7, -2.7, -0.02], ["Al", 2.7, -0.02, -2.71], ["Al", -2.7, -0.02, 2.71]]}}}, "notes": {"on all the methods": ["Charges from +1 to −1 were calculated, in a supercell of 48 atoms whose images lie 9.5 Å apart. There, at one mean-value k-point, away from Γ, VASP relaxed 27 defect structures with PBEsol, and then, with r²SCAN, the best at each charge that the defect held. A relaxation stops, often at its first step in the second functional, once it is predicted to gain under 4 meV more in the first or 8 meV in the second (16 after its first step), and that gain is counted. One that runs out of steps may have up to 50 meV left. The size correction (after Kumagai and Oba) uses a static permittivity of 10.0. Of the structures in PBEsol, 16 began from random distortions, at charges of +1 and −1, and eleven of these came to no usable end. Where PBEsol left other forms near the best there, the lowest few were relaxed in r²SCAN too. Last, one in PBEsol began from the best structure of a nearby charge. That stage found no clearly lower state that is counted.", "At a charge of −1, it has 4 P at 2.22 Å, where Al had 4 P at 2.37 Å.", "Only the nearest neighbours are listed, so longer bonds may be left out.", "Every value leaves out spin–orbit coupling, which in r²SCAN narrows the host's gap by 0.02 eV (1%).", "The host was relaxed with its symmetry kept. On a coarser k-mesh that both codes took, VASP's gap with the supercell's PAW files differs from our DFT code's in HSE06 by +0.003 eV (+0.1%), and in DD-RSH-CAM by +0.009 eV (+0.4%).", "DD-RSH-CAM's share of exact exchange comes from the electronic permittivity in r²SCAN, and wasn't made self-consistent. Fitted to the screening in the random-phase approximation on r²SCAN's bands, its inverse range is 1.24 Å⁻¹.", "The search can still miss a lower structure. In 91 settled defects of a random sample, twelve further random starting structures at each charge that they held lowered the least energy at some Fermi level by over 0.1 eV in 11, in r²SCAN's first supercell. The median of those falls was 0.4 eV (17% of the gap), and the largest 1.9 eV. Counting unstable charges too, 27 of 424 states fell by over 0.1 eV. This record's values include no such further random structures.", "To scale any error here, 0.1 eV is 4.3% of this crystal's gap in HSE06. The tests and other runs of ours that the methods' notes cite mostly used earlier builds of the programs."], "on r²SCAN": ["Aligned by the mean electrostatic potential, HSE06's valence-band top lies 0.29 eV below r²SCAN's, and its conduction-band bottom 0.08 eV above r²SCAN's, whose gap is 1.94 eV with the supercell's settings. Unless it is said below, a deep level stays put while those edges move, so its depth changes by that edge's shift.", "With r²SCAN, VASP also relaxed the states that are stable or nearly so in a larger supercell, of 96 atoms whose images lie 13.4 Å apart, and corrected them likewise. That changed their energies by −0.05 eV at +1 and −0.02 eV at −1. The results include those changes, while the structures are the first cell's. Any other charge takes the change of the nearest one that was repeated. Counting from the valence-band top, the first cell alone gave (0/−1) shallow, about 0.12 eV from the valence-band top by a hydrogen-like model.", "The level (0/−1) is shallow: no deeper state of its hole was found by a search that began in PBEsol, and a hydrogen-like model with a calculated band mass of 0.87 free-electron masses binds it by roughly 0.12 eV. No positive state was found to be stable in the gap (though the crossing (+1/−1) lies only 0.06 eV inside the valence band).", "At a charge of +1 it or the atoms near it can rearrange, but the best such structure that was found misses being stable by 0.24 eV where it comes nearest: it has 4 P at 2.13 to 2.20 Å, where Al had 4 P at 2.37 Å, and lies 0.3 Å off the site, and 2 P atoms have moved 0.8 Å off their sites, and two P have formed a bond of 2.33 Å.", "These energies put the crystal 3 meV per atom above its competing phases of other formulas, which is within the functional's error, so it is taken as level with them, which narrows the chemical potentials' range or fixes them.", "With the Fermi level less than 0.84 eV below the conduction-band bottom its energy is below zero, so it would form until it had pushed the Fermi level back.", "The chemical potentials rest on energies at 0 K in r²SCAN, by our DFT code, of the elements, the host and any competing phases, each relaxed within its symmetry and searched for lower magnetic states in small cells. Those phases were picked from lists of known and predicted crystals by earlier calculations and learned potentials' estimates, so one may have been missed. Unmeasured cells that seem to be only the host with a little of the guest weren't counted."], "on HSE06": ["Our DFT code then relaxed the perfect cell and three of the defect's structures in HSE06, on the same lattice. The perfect cell's atoms hardly moved. The valence-band top and the gap of 2.31 eV are HSE06's by our DFT code for the crystal's own cell, whose atoms were relaxed likewise, but on a k-mesh and with its symmetry kept. That hardly changed the gap.", "At each structure's end our DFT code searched for a lower electronic state, with the net spin free. The atoms were held in that search, so it can miss a state that is lower only once they have moved. For the states that count it found none more than 0.03 eV lower.", "With r²SCAN, VASP also relaxed the states that are stable or nearly so in a larger supercell, of 96 atoms whose images lie 13.4 Å apart, and corrected them likewise. That changed their energies by −0.05 eV at +1 and −0.02 eV at −1. HSE06 wasn't run in that cell, and its energies at those charges are given the same changes. Any other charge takes the change of the nearest one that was repeated.", "As the Fermi level rises through the gap, the defect's charge goes from 0 to −1. (0/−1) is shallow: no deeper state of its hole was found, and a hydrogen-like model with a calculated band mass of 0.87 free-electron masses binds it by roughly 0.12 eV. No positive state was found to be stable in the gap (though the crossing (+1/−1) lies only 0.04 eV inside the valence band).", "Counting from the valence-band top, the study from r²SCAN's energies, in the same gap, has (0/−1) shallow, about 0.12 eV from the valence-band top by a hydrogen-like model.", "At a charge of +1 it can rearrange, but the best such structure that was found misses being stable by 0.20 eV where it comes nearest: it has 4 P at 2.13 to 2.20 Å, where Al had 4 P at 2.37 Å, and lies 0.3 Å off the site, and 2 P atoms have moved 0.8 Å off their sites, and two P have formed a bond of 2.31 Å.", "The defect's own relaxation in HSE06 gained 0.01 eV at +1, 0.01 eV at 0 and 0.00 eV at −1.", "A shallow level's depth isn't the hybrid's own, since the model takes the mass and permittivity that the study in r²SCAN used."], "on DD-RSH-CAM": ["Our DFT code then relaxed the perfect cell and three of the defect's structures in DD-RSH-CAM, on the same lattice. The perfect cell's atoms moved by up to 0.01 Å, which gained 0.01 eV, and the defect's structures were given the same moves beforehand. The valence-band top and the gap of 2.46 eV are DD-RSH-CAM's by our DFT code for the crystal's own cell, whose atoms were relaxed likewise, but on a k-mesh and with its symmetry kept. That widened the gap by 0.01 eV. DD-RSH-CAM's share of exact exchange falls from 100% at short range to 13% at long range, which is the inverse of the crystal's electronic permittivity, and is half way between at 0.4 Å.", "At each structure's end our DFT code searched for a lower electronic state, with the net spin free. The atoms were held in that search, so it can miss a state that is lower only once they have moved. For the states that count it found none more than 0.03 eV lower.", "With r²SCAN, VASP also relaxed the states that are stable or nearly so in a larger supercell, of 96 atoms whose images lie 13.4 Å apart, and corrected them likewise. That changed their energies by −0.05 eV at +1 and −0.02 eV at −1. DD-RSH-CAM wasn't run in that cell, and its energies at those charges are given the same changes. Any other charge takes the change of the nearest one that was repeated.", "As the Fermi level rises through the gap, the defect's charge goes from 0 to −1. (0/−1) is shallow: no deeper state of its hole was found, and a hydrogen-like model with a calculated band mass of 0.87 free-electron masses binds it by roughly 0.12 eV. No positive state was found to be stable in the gap (though +1 misses by only 0.04 eV).", "Counting from the valence-band top, the study from r²SCAN's energies, in HSE06's gap of 2.3 eV, has (0/−1) shallow, about 0.12 eV from the valence-band top by a hydrogen-like model.", "At a charge of +1 it can rearrange, but the best such structure that was found misses being stable by 0.04 eV where it comes nearest: it has 4 P at 2.12 to 2.20 Å, where Al had 4 P at 2.37 Å, and lies 0.3 Å off the site, and 2 P atoms have moved 0.8 Å off their sites, and two P have formed a bond of 2.31 Å.", "The defect's own relaxation in DD-RSH-CAM gained 0.00 eV at +1, 0.01 eV at 0 and 0.00 eV at −1.", "A shallow level's depth isn't the hybrid's own, since the model takes the mass and permittivity that the study in r²SCAN used."]}, "run_times": ["HSE06 single point, with a search for lower states, in our DFT code (48 atoms): 61 s on 8 vCPUs (AMD EPYC).", "HSE06 relaxation, with a search for lower states, in our DFT code, 4 runs (48 atoms): 26 to 179 s each on 8 vCPUs (AMD EPYC, Intel Xeon).", "HSE06 band edges of the host in our DFT code (8 atoms): 6 s on 16 vCPUs (AMD EPYC).", "HSE06 relaxation of the host's own cell in our DFT code (8 atoms): 13 s on 8 vCPUs (AMD EPYC).", "HSE06 band edges of the host in our DFT code (8 atoms): 11 s on 8 vCPUs (AMD EPYC).", "DD-RSH-CAM single point, with a search for lower states, in our DFT code (48 atoms): 70 s on 8 vCPUs (AMD EPYC).", "DD-RSH-CAM relaxation, with a search for lower states, in our DFT code, 4 runs (48 atoms): 40 to 260 s each on 8 vCPUs (AMD EPYC, Intel Xeon).", "DD-RSH-CAM band edges of the host in our DFT code (8 atoms): 5 s on 16 vCPUs (AMD EPYC).", "DD-RSH-CAM relaxation of the host's own cell in our DFT code (8 atoms): 17 s on 8 vCPUs (AMD EPYC).", "DD-RSH-CAM band edges of the host in our DFT code (8 atoms): 25 s on 8 vCPUs (Intel Xeon).", "HSE06 single point of a reference in our DFT code, 2 runs (1 to 2 atoms): 11 to 12 s each on 8 vCPUs (AMD EPYC).", "r²SCAN single point, with a search for lower states, in our DFT code, 2 runs (48 atoms): 26 to 33 s each on 8 vCPUs (AMD EPYC, Intel Xeon).", "r²SCAN single point of a reference in our DFT code, 2 runs (1 to 2 atoms): 3 to 7 s each on 8 vCPUs (AMD EPYC, Intel Xeon)."]}